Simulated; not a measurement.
{"formula": "RbNa2PdO2", "space_group": "Pnnm", "property": "refractive index and optical absorption", "method": {"name": "r²SCAN by independent particles, moved to HSE06's gap, without excitons, local fields, phonons or spin–orbit coupling", "program": "dft", "known_error": "We have no test on magnets, and in our tests on 54 other crystals with direct gaps over 1.2 eV, it missed the refractive index measured below the gap by 3% on average."}, "notes": ["The onsets share the error of HSE06's gap. In our one test on a magnet of a 4d or 5d metal HSE06's gap was about 2 eV wider than the measured one, and in 44 magnetic insulators of 3d metals it missed by 0.7 eV on average.", "The remaining notes are on the crystal's structure and ground state.", "r²SCAN can choose the wrong magnetic order, or give one to a crystal that really has none."], "caution": "Some of these results are doubtful; see the notes after them.", "values": {"refractive_index_at_long_wavelengths": 1.95, "electronic_permittivity": 3.82, "refractive_index_at_589_nm": 2.0, "refractive_index_at_589_nm_by_polarisation": {"along a": 2.06, "along b": 1.99, "along c": 1.96}, "birefringence_at_long_wavelengths": 0.142, "birefringence_at_589_nm": 0.105, "abbe_number": null, "onset_of_direct_absorption_at_1_per_μm_eV": 1.88, "onset_above_band_gap_eV": 0.06, "onset_of_direct_absorption_at_10_per_μm_eV": 3.73, "direct_absorption_at_589_nm_per_μm": 0.018, "efficiency_of_an_ideal_solar_cell_0.5_μm_thick_by_direct_absorption_percent": 16.6}, "structure": {"cell": {"a": 5.586, "b": 9.754, "c": 4.131}, "sites": [["Rb", "2a", 0, 0, 0], ["Na", "4g", 0.4423, 0.2186, 0], ["Pd", "2c", 0, 0.5, 0], ["O", "4g", 0.2178, 0.656, 0]], "relaxed_in": "r²SCAN", "starting_structure": "a calculated one from the Alexandria database"}, "ground_state": {"method": "r²SCAN", "program": "dft", "energy_above_hull_meV_per_atom": 86, "magnetic_order": "antiferromagnetic", "kind_of_order_is_decided_in_this_method": false}, "notes_on_the_results": {"notes": ["Every transition is moved up by 1.49 eV, which makes the least direct gap 1.88 eV, as in HSE06. The band gap in HSE06 is 1.82 eV, and without phonons nothing is absorbed between the two.", "The transition across r²SCAN's least direct gap is forbidden or nearly so: its Kane energy 2|p|²/m is under 0.01 eV. The first transition at that point whose mean Kane energy is 1 eV or more lies 2.84 eV higher.", "The polarisations' onsets lie close together: their spread, from where one reaches 1 per μm to where all do, is 0.01 eV.", "Up to 9 eV, the mean ε₂, smoothed by 0.1 eV, has peaks of 0.66 at 2.0 eV, 0.32 at 2.9 eV, 6.9 at 3.9 eV and 4.8 at 5.5 eV.", "Light of 589 nm lies above the direct gap, so the index there is the real part of a complex one, which we haven't tested and which can change fast with the wavelength. The mean index doesn't rise from 656 nm to 486, where it is 2.24 and 2.06, so it has no Abbe number.", "Sunlight (AM1.5G) offers 19.2 mA/cm² above the band gap of 1.82 eV, of which a film 500 nm thick on a mirror, with no reflection at its front, absorbs 12.0 by direct transitions. With only the radiative loss of a perfect absorber with that gap, a film's efficiency would be 16.6%. That is as uncertain as the absorption near the edge.", "The shift exceeds the gap that it corrects, so the strength of the absorption near the edge is uncertain. Where that absorption is strong, the index is uncertain too, even at long wavelengths. In a magnet one shift for all transitions is crude, and those within an ion's own shell, which colour many such crystals, are missing.", "HSE06 can hold up moments and open a false gap in a compound of a 4d or 5d metal that is really a metal, as many ruthenates and molybdates are.", "The remaining notes are on the crystal's structure and ground state.", "The magnetic order is undecided, since the lowest states are too close to rank with confidence.", "The gap depends on the order: in r²SCAN and on the same k-points, another state, with a net moment of 1.0 μB per formula unit, has a gap that is 0.18 eV narrower.", "Without a U, the gap in r²SCAN of a compound with moments on an open d shell can be several times too narrow."]}, "run_times": {"this_property": ["HSE06 single point with band energies (24 atoms, 24 k-points, bands at 8 k-points, spin-polarised): 44 s on 16 vCPUs (AMD EPYC).", "r²SCAN single point with independent-particle optics (24 atoms, 96 k-points, 48-point k-mesh for the optics, 222 bands, k·p interpolation between the k-points, spin-polarised): 49 s on 16 vCPUs (AMD EPYC).", "r²SCAN single point with independent-particle optics (24 atoms, 96 k-points, 1 k-point for the optics, 49 empty bands, spin-polarised): 1.9 min on 16 vCPUs (Intel Xeon).", "Together these used 54 vCPU-minutes."]}}